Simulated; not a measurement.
{"formula": "Na3Cr4F12", "space_group": "R-3", "property": "orbital make-up of the electronic states", "method": {"name": "r²SCAN+U (U = 1 eV on Cr), with Löwdin's projections of the states", "program": "our DFT code", "known_error": "In our tests on eleven compounds of Cr to Ni, VASP's U, which acts on other orbitals than our DFT code's, gave the d states 1 to 9 points more of the valence edge, in one made the lowest empty state another band's, and moved the d states' centre up by up to 0.4 eV and the anion's p down by up to 0.6 in the five where those were compared, while another choice of orbitals often changes a share by 10 to 60% of itself."}, "notes": ["Our DFT code projects the states on free atoms' orbitals, made orthogonal by Löwdin's method, and our own script averages over energy, so counts and shares are approximate.", "A shell's centre is the mean energy of the middle 80% of its filled states, over all its element's atoms, and its marks are the means around their 10% and 90% points. Its count includes its share of the bonds, so a formally empty shell has one too.", "What a shell has below the lowest energy that is counted, as in the 2s bands of N, O and F, is left out, so its count can be short.", "Energies are from the valence-band top, and states are counted down to −12 eV. A shell may have gaps between its marks, so its centre is a mean and needn't be a level. Weight in a distant band can pull a mark far out, and the centre too.", "The U lowers the filled states of the shell that it acts on and raises the empty ones, so these figures depend on its size.", "The shares of the highest filled and the lowest empty state are means over any states that are degenerate with them. Those within 0.3 eV can differ, since a flatter band nearby can outweigh that state.", "The rest of the states lies in shells that aren't named, such as most elements' outer s, or in no orbital, as between the atoms. Most metals' empty p shells aren't projected on, so their neighbours' counts and shares take in part of that weight.", "The remaining notes are on the crystal's structure and ground state.", "In our tests on five chlorides and bromides, the gap in r²SCAN with a U was up to 1.5 eV too narrow. We have tested no fluoride, whose gap may be several eV too narrow.", "r²SCAN+U can choose the wrong magnetic order, or give one to a crystal that really has none."], "caution": "The crystal's structure or ground state is in some doubt; see the notes after the results.", "values": {"filled_shells": {"Cr 3d": {"electrons_per_atom": 4.2, "centre_eV": -2.69, "lower_mark_eV": -7.4, "upper_mark_eV": -0.4}, "F 2p": {"electrons_per_atom": 5.7, "centre_eV": -6.54, "lower_mark_eV": -7.8, "upper_mark_eV": -5.5}}, "shares_within_0.3_eV_of_the_valence_band_top_percent": {"Cr 3d": 84, "F 2p": 11, "the rest": 6}, "shares_within_0.3_eV_of_the_conduction_band_bottom_percent": {"Cr 3d": 77, "F 2p": 14, "the rest": 8}, "shares_of_the_highest_filled_state_percent": {"Cr 3d": 81, "F 2p": 14, "the rest": 4}, "shares_of_the_lowest_empty_state_percent": {"Cr 3d": 82, "F 2p": 9, "the rest": 9}, "other_spins_edge_below_the_valence_band_top_eV": 5.34, "other_spins_edge_above_the_conduction_band_bottom_eV": 1.42, "top_and_bottom_have_opposite_spins": false}, "structure": {"cell": {"a": 11.144, "c": 6.915}, "sites": [["Na", "9d", 0.5, 0, 0.5], ["Cr", "3a", 0, 0, 0], ["Cr", "9e", 0.5, 0, 0], ["F", "18f", 0.028, 0.1561, 0.1552], ["F", "18f", 0.036, 0.2793, 0.5527]], "relaxed_in": "r²SCAN+U (U = 1 eV on Cr)", "starting_structure": "a calculated one from the Alexandria database"}, "ground_state": {"method": "r²SCAN+U", "program": "our DFT code", "energy_above_hull_meV_per_atom": 49, "magnetic_order": "ferromagnetic"}, "notes_on_the_results": {"notes": ["The remaining notes are on the crystal's structure and ground state.", "The lowest calculated mixture of competing phases rests on the fitted energy of Cr, with which that metal's compounds are usually off by 0.1 eV for each of its atoms, and seldom by over 0.3. Alloys and other metal-rich compounds of Cr are left out in r²SCAN+U, and one of them might lower the mixture.", "The electrons with a U may settle in several states, and this is the lowest that a search found in this cell."]}, "run_times": {"this_property": ["Our DFT code, r²SCAN+U single point with density of states (19 atoms, 5×5×5 k-mesh, 10×10×10 k-mesh for the density of states, spin-polarised): 3.5 min on 16 vCPUs (Intel Xeon)."]}}